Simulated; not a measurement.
{"formula": "InGaP2", "space_group": "P-4m2", "property": "point defect", "of": {"defect": "Sn on In's site"}, "method": {"name": "HSE06 supercell at one k-point, with the atoms relaxed from where r²SCAN left them after a search in PBEsol, and corrected for its size, with r²SCAN's changes of energy in a larger supercell of 96 atoms", "program": "VASP 6.6.1, with our DFT code for the band gap and the permittivities, and pydefect 0.10.1 for the correction", "known_error": "Twenty donors' levels were 0.13 eV from measured ones on average, but the eight deeper than 0.1 eV were 0.3 off and the worst 1.2; those tests had no larger supercell and no relaxation in the hybrid."}, "notes": ["Charges from +1 to −1 were calculated, in a supercell of 48 atoms whose images lie 10.6 Å apart. There, at one mean-value k-point, away from Γ, VASP relaxed nine defect structures with PBEsol, and then, with r²SCAN, the best at each charge that the defect held. A relaxation stops, often at its first step in the second functional, once it is predicted to gain under 4 meV more in the first or 8 meV in the second, and that gain is counted. One that runs out of steps may have up to 50 meV left. The size correction (after Kumagai and Oba) uses a static permittivity of 12.2 to 12.3 by axis.", "A DX centre isn't ruled out, since the search has missed that deep state of charge −1 in other such donors. Only the nearest neighbours are listed, so longer bonds may be left out.", "A shallow level's depth isn't the hybrid's own, since the model takes its mass and permittivity from the study in r²SCAN.", "The remaining notes are on the crystal's structure and ground state.", "The gap in r²SCAN is typically 20 to 30% too narrow, by our tests."], "caution": "The crystal's structure or ground state is in some doubt; see the notes after the results.", "structure": {"cell": {"a": 4.002, "c": 5.718}, "sites": [["In", "1a", 0, 0, 0], ["Ga", "1c", 0.5, 0.5, 0.5], ["P", "2g", 0, 0.5, 0.2714]], "relaxed_in": "r²SCAN", "starting_structure": "an ordered model of a disordered alloy, made by putting other elements into a structure from the Materials Project or the Crystallography Open Database and relaxing it with the learned potential PET-OMat"}, "values": {"host_band_gap_eV": 1.76, "stable_charges": [1, 0], "transition_levels": [{"charges": "+1/0", "above_valence_band_eV": 1.75, "below_conduction_band_eV": 0.01, "kind": "shallow donor"}]}, "ground_state": {"method": "r²SCAN", "program": "our DFT code", "energy_above_hull_meV_per_atom": 29, "magnetic_order": "none"}, "notes_on_the_results": {"notes": ["VASP then relaxed the perfect cell and three of the defect's structures in HSE06, on the same lattice. The perfect cell's atoms moved by up to 0.01 Å, which gained 0.00 eV, and the defect's structures were given the same moves beforehand. The valence-band top is the perfect cell's highest level, moved by r²SCAN's step from its k-point to the true top. The gap of 1.76 eV is HSE06's by our DFT code on r²SCAN's structure, plus the 0.01 eV by which relaxing widened it at the cell's k-point.", "With r²SCAN, VASP also relaxed the states that are stable or nearly so in a larger supercell, of 96 atoms whose images lie 14.0 Å apart, and corrected them likewise. That changed their energies by −0.01 eV at +1 and +0.01 eV at 0. HSE06 wasn't run in that cell, and its energies at those charges are given the same changes.", "As the Fermi level rises through the gap, the defect's charge goes from +1 to 0. (+1/0) is shallow: no deeper state of its electron was found, and a hydrogen-like model with a calculated band mass of 0.13 free-electron masses binds it by roughly 0.012 eV. No negative state was found to be stable in the gap (though the crossing (+1/−1) lies only 0.36 eV inside the conduction band).", "Counting from the valence-band top, the study from r²SCAN's energies, in HSE06's gap of 1.75 eV on r²SCAN's structure, has (+1/0) shallow, about 0.012 eV from the conduction-band bottom by a hydrogen-like model.", "At a charge of +1, it has 4 P at 2.51 Å, where In had 4 P at 2.53 Å.", "At a charge of −1 it can rearrange, but the best such structure that was found misses being stable by 0.73 eV where it comes nearest: it has 4 P at 2.58 to 2.77 Å, where In had 4 P at 2.53 Å, and lies 0.6 Å off the site.", "The defect's own relaxation in HSE06 gained 0.00 eV at +1, 0.01 eV at 0 and 0.01 eV at −1.", "The remaining notes are on the crystal's structure and ground state.", "Another structure of this formula, one from Alexandria in space group I-42d, lies 17 meV per atom below the crystal."]}, "run_times": {"this_property": ["Our DFT code, r²SCAN single point (4 atoms, 96 k-points): 8 s on 4 vCPUs (Intel Xeon Platinum 8488C).", "Our DFT code, HSE06 single point with band energies (4 atoms, 245 k-points, bands at 1 k-point): 27 s on 16 vCPUs (AMD EPYC).", "Our DFT code, r²SCAN single point with band energies (4 atoms, 245 k-points, bands at 4 k-points): 6 s on 4 vCPUs (AMD EPYC).", "Our DFT code, r²SCAN DFPT Γ-point phonons, permittivity and Born charges with their ground state (4 atoms, 256 k-points, 864-point k-mesh for the density and further k-points of its own for the field's response): 58 s on 4 vCPUs (Intel Xeon 6975P-C).", "pydefect, finite-size charge corrections, 12 runs: 2 to 3 s each on 4 vCPUs (AMD EPYC), summing to 26 s.", "Its runs, timed or not, include those on the perfect crystal, and the semilocal search for the defect's structures."]}}